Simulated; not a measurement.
{"formula": "Y2(CO3)2(C2O4)·2H2O", "space_group": "Cmcm", "property": "effective masses", "method": {"name": "r²SCAN+rVV10 without spin–orbit coupling or phonons, as the bare bands' conductivity masses, averaged over each edge's carriers at 300 K", "program": "The DFT code and BoltzTraP2 26.3.1"}, "notes": ["A carrier's mass is the harmonic mean over directions.", "The distance to the next band is the least at one k-point, among the states within 0.1 eV of the edge.", "Values are capped at 50 mₑ. A heavier mass is only rough, and the interpolation's noise can make it far too light.", "The remaining notes are on the crystal's structure and ground state.", "The gap in r²SCAN+rVV10 is typically 20 to 30% too narrow, by our tests."], "caution": "Some of these results are doubtful; see the notes after them.", "structure": {"cell": {"a": 14.932, "b": 7.771, "c": 9.49}, "sites": [["Y", "8e", 0.2076, 0, 0], ["H", "16h", 0.1001, 0.3954, 0.0042], ["C", "8f", 0, 0.099, 0.0069], ["C", "8g", 0.2241, 0.8071, 0.25], ["O", "8e", 0.3638, 0, 0], ["O", "8g", 0.1784, 0.9485, 0.25], ["O", "16h", 0.075, 0.171, 0.0118], ["O", "16h", 0.2468, 0.2548, 0.6309]], "relaxed_in": "r²SCAN+rVV10", "starting_structure": "a calculated one from the Materials Project"}, "values": {"electron_mass_mₑ": 9.9, "electron_masses_by_direction_mₑ": {"along c": 5.1, "along a": 12, "along b": 45}, "electron_density_of_states_mass_mₑ": 8.9, "effective_density_of_conduction_states_at_300_K_per_cm3": 6.6e+20, "conduction_bottom_at": "Γ", "distance_to_the_next_conduction_band_eV": 0.0, "hole_mass_mₑ": 5.0, "hole_masses_by_direction_mₑ": {"along b": 3.4, "along c": 3.4, "along a": "over 50"}, "hole_density_of_states_mass_mₑ": 6.1, "effective_density_of_valence_states_at_300_K_per_cm3": 3.7e+20, "valence_top_at": "Γ", "distance_to_the_next_valence_band_eV": 0.0}, "ground_state": {"method": "r²SCAN+rVV10", "program": "dft", "energy_above_hull_meV_per_atom": 4, "magnetic_order": "none"}, "notes_on_the_results": {"notes": ["Holes, whose edge lies at Γ: 3.35 mₑ along b, 3.41 along c and 89 along a, with a harmonic mean of 4.98. Their density-of-states mass, with all bands and valleys, is 6.06 mₑ. At the edge's own wavevector, the next band lies 0.13 eV lower. Among the states within 0.1 eV of the edge, that vertical distance falls to zero.", "The remaining notes are on the crystal's structure and ground state.", "The crystal's relaxation began in space group C222_1 with 44 atoms in the primitive cell, and ended within 0.03 Å of the higher symmetry of space group Cmcm."], "on_the_method": {"known_error": "We have no test on bands as narrow as its electrons' and holes', whose masses depend strongly on the functional, and whose real carriers often hop as small polarons."}}, "run_times": {"this_property": ["r²SCAN+rVV10 single point with band energies, 6 runs (44 atoms, 3×3×3 k-mesh): from 7 s (bands at 1 k-point) to 58 s (bands at 320 k-points) on 16 vCPUs (AMD EPYC), summing to 3.1 min.", "BoltzTraP2, band interpolation and Boltzmann transport (44 atoms, 9 bands, 279 irreducible k-points): 3 s on 4 vCPUs (AMD EPYC).", "Together these used 50 vCPU-minutes."]}}